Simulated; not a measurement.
{"formula": "Ca2MnReO6", "space_group": "P2_1/c", "property": "magnetic ground state among collinear orders", "method": {"name": "r²SCAN+U (U = 1.7 eV on Mn)", "program": "dft", "known_error": "On oxides and halides with a U in our tests, it told rightly whether a magnet has a net moment or is an antiferromagnet in 158 of 184, missed measured ordered moments by 0.3 μB on average, and gave an order to 10 of 11 that really have none. Its competing phases and elements may have used one too. Put on one zero, their energies agreed within 0.13 meV per atom in nine of ten, but about one magnetic run in fifty ended in another state."}, "notes": ["The moments are spins alone, and a site's is that within a sphere whose radius is about 0.4 of its atom's shortest bond. That holds only a third to three quarters of a 4d or 5d ion's spin.", "A label such as O2 counts that element's sites, in the structure's order.", "The values with spin–orbit coupling rest on a further run, with no atom moved and the spins started along c. All the others leave it out.", "The magnetic orders were compared without spin–orbit coupling, which is strong on Re, and can change which is lowest."], "caution": "Some of these results are doubtful; see the notes after them.", "values": {"magnetic_order": "ferrimagnetic", "kind_of_order_is_decided_in_this_method": false, "net_moment_μB_per_formula_unit": 4.0, "magnetisation_T": 0.39, "site_moments_μB": {"Mn": 4.1, "Re": -0.35, "O2": 0.05}, "spin_polarisation_at_fermi_level_percent": -100, "whole_band_gap_of_the_insulating_spin_eV": 0.98, "with_spin_orbit": {"sizes_of_spin_moments_μB": {"Mn": 4.1, "Re": 0.33}, "net_spin_moment_μB_per_formula_unit": 4.04}, "without_it_on_the_same_k_points": {"sizes_of_spin_moments_μB": {"Mn": 4.1, "Re": 0.35}, "net_spin_moment_μB_per_formula_unit": 4.0}, "list_of_orders": [{"order": "the ground state's order (spins opposed in all of the Mn–Re pairs at 3.91 Å, none of the Mn–Mn pairs at 5.43 Å and none at 5.49 Å)", "energy_meV_per_magnetic_atom": -46}, {"order": "spins opposed in 2/3 of the Mn–Re pairs at 3.91 Å, none of the Mn–Mn pairs at 5.43 Å and half at 5.49 Å", "energy_meV_per_magnetic_atom": -44}, {"order": "spins opposed in 2/3 of the Mn–Re pairs at 3.91 Å, all of the Mn–Mn pairs at 5.43 Å and half at 5.49 Å", "energy_meV_per_magnetic_atom": -43}, {"order": "parallel spins (0.5 μB on Re)", "energy_meV_per_magnetic_atom": 0}]}, "measured": ["The measured ordered moment of its Mn atoms is 4.35 μB, at 2 K, by neutron diffraction, on a powder (Cavichini et al., arXiv:1802.02815, 2018). The order that was measured isn't listed here, so this moment says nothing for or against the calculated order.", "An ordered moment that is measured by neutrons includes the orbital part, and in an antiferromagnet is lowered by zero-point fluctuations of the spins, while a calculated one is the spin within a sphere.", "Measured: ordered moment 0.22 μB (monoclinic double perovskite, for Re, 2 K, neutron powder diffraction).", "Measured: ordered moment 4.35 μB (monoclinic double perovskite, for Mn, 2 K, neutron powder diffraction)."], "structure": {"cell": {"a": 5.428, "b": 5.632, "c": 9.424, "beta": 124.38}, "sites": [["Ca", "4e", 0.2318, 0.0595, 0.7444], ["Mn", "2a", 0, 0, 0], ["Re", "2d", 0.5, 0, 0.5], ["O", "4e", 0.1596, 0.1872, 0.4519], ["O", "4e", 0.2741, 0.7207, 0.4467], ["O", "4e", 0.3585, 0.0349, 0.2602]], "relaxed_in": "r²SCAN+U (U = 1.7 eV on Mn)", "starting_structure": "a calculated one from the Materials Project"}, "ground_state": {"method": "r²SCAN+U", "program": "dft", "energy_above_hull_meV_per_atom": 0}, "notes_on_the_results": {"notes": ["By their coarse meshes of k-points, the list's energies can be several meV off.", "The polarisation is averaged over about 0.1 eV, and is negative since it favours the minority spin.", "The magnetic order is undecided, since the lowest states are too close to rank with confidence. One of them has opposed spins and no net moment, and the values are for another. Spins are opposed in all of the Mn–Re pairs at 3.89 Å and in all at 3.91 Å. The pairs that O bridges at over 140° are Mn–O–Re at 3.89 Å (147°) and 3.91 Å (146 to 148°), all opposed.", "This is the lowest state found from 20 collinear starts. The list's distances and energies, per Mn or Re atom, are from rougher runs with fewer k-points, on the structure relaxed from parallel spins. With the two compared states relaxed and with the full k-points, this state lies 48 meV per Mn or Re atom below parallel spins. The gap depends on the order: in r²SCAN+U and on the same k-points, another state, with opposed spins and no net moment, has a gap of 0.36 eV. The list leaves out further states, from −41 up.", "The electrons with a U may settle in several states, and this is the lowest that a search found in this cell.", "It is a half-metal, with its gap in the majority spin.", "The crystal comes out as a metal with its U, which suits insulators: a U favours moments, and an order of charges or orbitals that would open a gap can be missed."]}}